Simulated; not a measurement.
{"series": "Crystals in Fm-3m with 1 Cd, 2 Li and 1 X in the primitive cell: Hall coefficients", "what_changes": "the element X, and at times its site or the structure's type", "about": "These values are gathered from the members' own records, and the series may have further members that aren't given here. A pair of members is compared in the methods that have both. The methods disagree on it if two put it in opposite orders, each by more than any stated margin, and it's otherwise too close to tell if one is within that margin. Signs are counted likewise. A percentage is null where the mean size is within the margin. Agreement between methods doesn't show that they're right.", "quantities": [{"quantity": "the mean weak-field Hall coefficient at 295 K, for equal mean free paths, in 1e-10 m³/C", "methods_and_checks": ["Plane-wave PAW DFT, on perfect crystals at zero pressure, some of which may really be disordered, or stable only at another pressure or temperature. The main method is r²SCAN. Every method takes the main one's 0 K lattice. The transport is semiclassical, and the scattering isn't calculated: all states are assumed to have equal paths. The mean is a third of the Hall tensor's trace, and is negative for electrons. Our Hall coefficients missed their lab check, which was fixed beforehand for equal paths. In 15 nonmagnetic compounds at room temperature, two of them silicides and none an aluminide, the main method's differed from the measured ones by a median 59%, with one sign wrong, and 5 of 14 elements' signs were wrong too. For equal times the compounds' differed by 57%, with no sign wrong. With the phonons' own scattering they differed by 39%, with no sign wrong, in the 14 that gave a value. Most of the measurements are of films or were read off figures, and three doubtful ones were left out. Other studies of three of our worst misses, which we looked for only afterwards, differ from those used by up to tenfold and lie nearer to ours, so these figures may overstate our errors up to twofold."], "members": [{"member": "Li2CdGe (Fm-3m)", "note": "Its lattice has imaginary harmonic phonons at 295 K in r²SCAN, PBEsol and RPBE, of up to 3.9i meV. Whether the real crystal keeps this structure wasn't calculated. In r²SCAN, PBEsol and RPBE the program warned that its phonons hadn't converged with their meshes. The mean Hall coefficient's sign depends on the scattering: r²SCAN's for equal paths is the opposite of that for equal times, and so may be wrong. In r²SCAN its bands' parts of the mean Hall coefficient for equal paths nearly cancel, so unequal scattering could change even its sign.", "r²SCAN": 1.05, "PBEsol": 1.03, "LAK": 0.721, "HSE06": 1.11, "r²SCAN with spin–orbit coupling": 0.536}, {"member": "Li2CdSn (Fm-3m)", "note": "Its lattice has imaginary harmonic phonons at 295 K in r²SCAN, of up to 1.4i meV. Whether the real crystal keeps this structure wasn't calculated. In r²SCAN the program warned that its phonons hadn't converged with their meshes. The mean Hall coefficient's sign depends on the scattering: r²SCAN's for equal paths is the opposite of that for equal times, and so may be wrong. In r²SCAN its bands' parts of the mean Hall coefficient for equal paths nearly cancel, so unequal scattering could change even its sign.", "r²SCAN": 1.26, "PBEsol": 0.977, "LAK": 1.34, "HSE06": 1.38, "r²SCAN with spin–orbit coupling": -0.317}, {"member": "Li2CdPb (Fm-3m)", "note": "The mean Hall coefficient's sign depends on the scattering: r²SCAN's for equal paths is the opposite of that for equal times, and so may be wrong. In r²SCAN its bands' parts of the mean Hall coefficient for equal paths nearly cancel, so unequal scattering could change even its sign.", "r²SCAN": 0.827, "PBEsol": 0.629, "LAK": 1.07, "HSE06": 0.897, "r²SCAN with spin–orbit coupling": -1.78}], "agreement": {"margin": 0.05, "all methods": {"on_each_member's_sign": {"agree": 1, "disagree": 2}, "on_each_pair's_order": {"agree": 1, "disagree": 2}}, "PBEsol against r²SCAN": {"on_each_member's_sign": {"agree": 3, "disagree": 0}, "on_each_pair's_order": {"agree": 2, "disagree": 1}, "mean_difference": -0.167, "mean_absolute_difference_as_percent_of_the_mean_size": 16.0, "mean_absolute_difference_in_changes_between_members_as_percent_of_their_mean_size": 60.7}, "LAK against r²SCAN": {"on_each_member's_sign": {"agree": 3, "disagree": 0}, "on_each_pair's_order": {"agree": 2, "disagree": 1}, "mean_difference": -0.002, "mean_absolute_difference_as_percent_of_the_mean_size": 20.8, "mean_absolute_difference_in_changes_between_members_as_percent_of_their_mean_size": 132.1}, "HSE06 against r²SCAN": {"on_each_member's_sign": {"agree": 3, "disagree": 0}, "on_each_pair's_order": {"agree": 3, "disagree": 0}, "mean_difference": 0.0833, "mean_absolute_difference_as_percent_of_the_mean_size": 8.0, "mean_absolute_difference_in_changes_between_members_as_percent_of_their_mean_size": 13.9}, "r²SCAN with spin–orbit coupling against r²SCAN": {"on_each_member's_sign": {"agree": 1, "disagree": 2}, "on_each_pair's_order": {"agree": 2, "disagree": 1}, "mean_difference": -1.57, "mean_absolute_difference_as_percent_of_the_mean_size": 149.8, "mean_absolute_difference_in_changes_between_members_as_percent_of_their_mean_size": 483.4}}}, {"quantity": "the mean weak-field Hall coefficient at 295 K, for equal relaxation times, in 1e-10 m³/C", "methods_and_checks": ["Plane-wave PAW DFT, on perfect crystals at zero pressure, some of which may really be disordered, or stable only at another pressure or temperature. The main method is r²SCAN. Every method takes the main one's 0 K lattice. The transport is semiclassical, and the scattering isn't calculated: all states are assumed to have equal times. The mean is a third of the Hall tensor's trace, and is negative for electrons. Our Hall coefficients missed their lab check, which was fixed beforehand for equal paths. In 15 nonmagnetic compounds at room temperature, two of them silicides and none an aluminide, the main method's differed from the measured ones by a median 59%, with one sign wrong, and 5 of 14 elements' signs were wrong too. For equal times the compounds' differed by 57%, with no sign wrong. With the phonons' own scattering they differed by 39%, with no sign wrong, in the 14 that gave a value. Most of the measurements are of films or were read off figures, and three doubtful ones were left out. Other studies of three of our worst misses, which we looked for only afterwards, differ from those used by up to tenfold and lie nearer to ours, so these figures may overstate our errors up to twofold."], "members": [{"member": "Li2CdGe (Fm-3m)", "note": "Its lattice has imaginary harmonic phonons at 295 K in r²SCAN, PBEsol and RPBE, of up to 3.9i meV. Whether the real crystal keeps this structure wasn't calculated. In r²SCAN, PBEsol and RPBE the program warned that its phonons hadn't converged with their meshes. The mean Hall coefficient's sign depends on the scattering: r²SCAN's for equal paths is the opposite of that for equal times, and so may be wrong. In r²SCAN its bands' parts of the mean Hall coefficient for equal paths nearly cancel, so unequal scattering could change even its sign.", "r²SCAN": -1.43, "PBEsol": -0.838, "LAK": -1.87, "HSE06": -1.48, "r²SCAN with spin–orbit coupling": -2.01}, {"member": "Li2CdSn (Fm-3m)", "note": "Its lattice has imaginary harmonic phonons at 295 K in r²SCAN, of up to 1.4i meV. Whether the real crystal keeps this structure wasn't calculated. In r²SCAN the program warned that its phonons hadn't converged with their meshes. The mean Hall coefficient's sign depends on the scattering: r²SCAN's for equal paths is the opposite of that for equal times, and so may be wrong. In r²SCAN its bands' parts of the mean Hall coefficient for equal paths nearly cancel, so unequal scattering could change even its sign.", "r²SCAN": -0.716, "PBEsol": -0.464, "LAK": -0.87, "HSE06": -0.724, "r²SCAN with spin–orbit coupling": -2.05}, {"member": "Li2CdPb (Fm-3m)", "note": "The mean Hall coefficient's sign depends on the scattering: r²SCAN's for equal paths is the opposite of that for equal times, and so may be wrong. In r²SCAN its bands' parts of the mean Hall coefficient for equal paths nearly cancel, so unequal scattering could change even its sign.", "r²SCAN": -0.318, "PBEsol": -0.126, "LAK": -0.462, "HSE06": -0.287, "r²SCAN with spin–orbit coupling": -2.19}], "agreement": {"margin": 0.05, "all methods": {"on_each_member's_sign": {"agree": 3, "disagree": 0}, "on_each_pair's_order": {"agree": 0, "disagree": 2, "too_close_to_tell": 1}}, "PBEsol against r²SCAN": {"on_each_member's_sign": {"agree": 3, "disagree": 0}, "on_each_pair's_order": {"agree": 3, "disagree": 0}, "mean_difference": 0.345, "mean_absolute_difference_as_percent_of_the_mean_size": 42.0, "mean_absolute_difference_in_changes_between_members_as_percent_of_their_mean_size": 36.0}, "LAK against r²SCAN": {"on_each_member's_sign": {"agree": 3, "disagree": 0}, "on_each_pair's_order": {"agree": 3, "disagree": 0}, "mean_difference": -0.246, "mean_absolute_difference_as_percent_of_the_mean_size": 30.0, "mean_absolute_difference_in_changes_between_members_as_percent_of_their_mean_size": 26.6}, "HSE06 against r²SCAN": {"on_each_member's_sign": {"agree": 3, "disagree": 0}, "on_each_pair's_order": {"agree": 3, "disagree": 0}, "mean_difference": -0.009, "mean_absolute_difference_as_percent_of_the_mean_size": 3.6, "mean_absolute_difference_in_changes_between_members_as_percent_of_their_mean_size": 7.3}, "r²SCAN with spin–orbit coupling against r²SCAN": {"on_each_member's_sign": {"agree": 3, "disagree": 0}, "on_each_pair's_order": {"agree": 0, "disagree": 2, "too_close_to_tell": 1}, "mean_difference": -1.26, "mean_absolute_difference_as_percent_of_the_mean_size": 153.7, "mean_absolute_difference_in_changes_between_members_as_percent_of_their_mean_size": 116.2}}}, {"quantity": "the mean weak-field Hall coefficient at 295 K, for the phonons' own scattering, in 1e-10 m³/C", "methods_and_checks": ["Plane-wave PAW DFT, on perfect crystals at zero pressure, some of which may really be disordered, or stable only at another pressure or temperature. The main method is r²SCAN. The linearised Boltzmann equation was solved at 295 K, at each functional's own 0 K lattice and without spin–orbit coupling, with harmonic phonons and their couplings from density-functional perturbation theory. It leaves out thermal expansion, anharmonicity, defects and all other scattering. The mean is a third of the Hall tensor's trace, and is negative for electrons. Our Hall coefficients missed their lab check, which was fixed beforehand for equal paths. In 15 nonmagnetic compounds at room temperature, two of them silicides and none an aluminide, the main method's differed from the measured ones by a median 59%, with one sign wrong, and 5 of 14 elements' signs were wrong too. For equal times the compounds' differed by 57%, with no sign wrong. With the phonons' own scattering they differed by 39%, with no sign wrong, in the 14 that gave a value. Most of the measurements are of films or were read off figures, and three doubtful ones were left out. Other studies of three of our worst misses, which we looked for only afterwards, differ from those used by up to tenfold and lie nearer to ours, so these figures may overstate our errors up to twofold."], "members": [{"member": "Li2CdGe (Fm-3m)", "note": "Its lattice has imaginary harmonic phonons at 295 K in r²SCAN, PBEsol and RPBE, of up to 3.9i meV. Whether the real crystal keeps this structure wasn't calculated. In r²SCAN, PBEsol and RPBE the program warned that its phonons hadn't converged with their meshes. There's no value in r²SCAN, PBEsol and RPBE."}, {"member": "Li2CdSn (Fm-3m)", "note": "Its lattice has imaginary harmonic phonons at 295 K in r²SCAN, of up to 1.4i meV. Whether the real crystal keeps this structure wasn't calculated. In r²SCAN the program warned that its phonons hadn't converged with their meshes. In RPBE the program puts the Hall tensor's numerical error at over 5%. There's no value in r²SCAN.", "PBEsol": 0.392, "RPBE": -0.013}, {"member": "Li2CdPb (Fm-3m)", "note": "In r²SCAN and PBEsol the program puts the Hall tensor's numerical error at over 5%.", "r²SCAN": 0.092, "PBEsol": 0.122, "RPBE": 0.244}], "agreement": {"margin": 0.05, "all methods": {"on_each_member's_sign": {"agree": 1, "disagree": 0, "too_close_to_tell": 1}, "on_each_pair's_order": {"agree": 0, "disagree": 1}}, "RPBE against PBEsol": {"on_each_member's_sign": {"agree": 1, "disagree": 0, "too_close_to_tell": 1}, "on_each_pair's_order": {"agree": 0, "disagree": 1}, "mean_difference": -0.142, "mean_absolute_difference_as_percent_of_the_mean_size": 102.5, "mean_absolute_difference_in_changes_between_members_as_percent_of_their_mean_size": 195.2}}}, {"quantity": "the transverse magnetoresistance at 295 K, in 10 T and for a path of 10 nm, in %", "methods_and_checks": ["Plane-wave PAW DFT, on perfect crystals at zero pressure, some of which may really be disordered, or stable only at another pressure or temperature. The main method is r²SCAN. Every method takes the main one's 0 K lattice. The transport is semiclassical, and the scattering isn't calculated: all states are assumed to have equal paths. It's a mean over three axes at right angles, and has no lab check."], "members": [{"member": "Li2CdGe (Fm-3m)", "note": "Its lattice has imaginary harmonic phonons at 295 K in r²SCAN, PBEsol and RPBE, of up to 3.9i meV. Whether the real crystal keeps this structure wasn't calculated. In r²SCAN, PBEsol and RPBE the program warned that its phonons hadn't converged with their meshes.", "r²SCAN": 1.6, "PBEsol": 1.3, "LAK": 1.8, "HSE06": 1.7, "r²SCAN with spin–orbit coupling": 1.2}, {"member": "Li2CdSn (Fm-3m)", "note": "Its lattice has imaginary harmonic phonons at 295 K in r²SCAN, of up to 1.4i meV. Whether the real crystal keeps this structure wasn't calculated. In r²SCAN the program warned that its phonons hadn't converged with their meshes.", "r²SCAN": 1.5, "PBEsol": 1.2, "LAK": 1.6, "HSE06": 1.5, "r²SCAN with spin–orbit coupling": 0.92}, {"member": "Li2CdPb (Fm-3m)", "r²SCAN": 1.2, "PBEsol": 1.2, "LAK": 1.4, "HSE06": 1.3, "r²SCAN with spin–orbit coupling": 0.47}], "agreement": {"margin": 0.01, "all methods": {"on_each_member's_sign": {"agree": 3, "disagree": 0}, "on_each_pair's_order": {"agree": 2, "disagree": 0, "too_close_to_tell": 1}}, "PBEsol against r²SCAN": {"on_each_member's_sign": {"agree": 3, "disagree": 0}, "on_each_pair's_order": {"agree": 2, "disagree": 0, "too_close_to_tell": 1}, "mean_difference": -0.2, "mean_absolute_difference_as_percent_of_the_mean_size": 14.0, "mean_absolute_difference_in_changes_between_members_as_percent_of_their_mean_size": 75.0}, "LAK against r²SCAN": {"on_each_member's_sign": {"agree": 3, "disagree": 0}, "on_each_pair's_order": {"agree": 3, "disagree": 0}, "mean_difference": 0.167, "mean_absolute_difference_as_percent_of_the_mean_size": 11.6, "mean_absolute_difference_in_changes_between_members_as_percent_of_their_mean_size": 25.0}, "HSE06 against r²SCAN": {"on_each_member's_sign": {"agree": 3, "disagree": 0}, "on_each_pair's_order": {"agree": 3, "disagree": 0}, "mean_difference": 0.0667, "mean_absolute_difference_as_percent_of_the_mean_size": 4.7, "mean_absolute_difference_in_changes_between_members_as_percent_of_their_mean_size": 25.0}, "r²SCAN with spin–orbit coupling against r²SCAN": {"on_each_member's_sign": {"agree": 3, "disagree": 0}, "on_each_pair's_order": {"agree": 3, "disagree": 0}, "mean_difference": -0.57, "mean_absolute_difference_as_percent_of_the_mean_size": 39.8, "mean_absolute_difference_in_changes_between_members_as_percent_of_their_mean_size": 82.5}}}]}